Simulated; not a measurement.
{"formula": "GaSb", "space_group": "F-43m", "property": "a dopant's or impurity's charge states, levels and formation energy", "of": {"defect": "Co on Ga's site"}, "series": ["Guests on Ga's site in GaSb (F-43m)", "Co on Ga's site in different crystals"], "results": {"r²SCAN+rVV10": {"method": {"name": "r²SCAN+rVV10 supercell at one k-point, searched from several starting structures in PBEsol, corrected for its size, and set against HSE06's band edges, with the energies of the states that are stable or nearly so from a larger supercell of 128 atoms at four k-points", "program": "VASP 6.6.1 for the supercells and the alignment of the band edges, and our DFT code for the host's permittivities, gap in HSE06 and competing phases, with our own scripts for the search, the relaxations and the size correction", "known_error": "As it's run here, against 45 measured levels of 3d metals on a site (19 in Si or Ge), this method was 0.21 eV off on average, or 17% of the gap (101% at worst), and mostly too high, where guessing mid-gap is 24% off. Any that it didn't find in the gap (8) count as at its edge. That missed our pass mark, since it often mistook the change from one guest to another. As it's run here, 30 levels of 3d metals were 0.19 eV from measured ones on average, or 22% of their mean depth, and mostly too high. Any that it didn't find in the gap (1) count as at its edge. The tests of the method as it's run here weren't blind: the calculation, and our rules for which values count, were refined after results on those cases had been seen, though nothing was fitted to them. With earlier builds and no larger supercell, a blind test passed our mark on 28 levels of Ti to Cu, nearly all in tetrahedral semiconductors, whose depths were 0.18 eV from measured ones on average (21% of the mean depth), though both in gaps of over 3.5 eV were 0.8 eV too high. Formation energies were checked only for 8 interstitial 3d metals in Si, and were 0.43 eV (16%) from measured ones on average, and mostly too low.", "formation_energies": "They are VASP's, all raised by 0.02 eV, which is our DFT code's difference from it on single points at a charge of −1, each with its own elements. That is because VASP's PAW files here are lighter."}, "values": {"host_band_gap_in_HSE06_eV": 0.88, "stable_charges": [0, -1], "further_charges_may_be_stable": true, "transition_levels": [{"charges": "0/-1", "above_valence_band_eV": 0.1, "below_conduction_band_eV": 0.78}], "formation_energy_with_fermi_level_at_valence_band_top_eV": {"0": 1.51, "-1": 1.62, "-2": 2.57, "-3": 4.28}, "formation_energy_with_fermi_level_in_mid_gap_eV": 1.18, "growth_for_these_energies": {"favours_the_defect": "most", "chemical_potentials_from_elements_at_0_K_eV": {"Co": -0.19, "Ga": -0.27}, "in_equilibrium_with": ["solid CoSb₃ from the Materials Project", "solid CoGa from the Materials Project"]}, "unpaired_electrons": {"0": 2, "-1": 3}}, "bader_charges": {"method": "Bader's partition of r²SCAN+rVV10's density in our DFT code, on VASP's structures and spins, in units of e. They are usually much smaller than formal charges.", "by_the_cell's_charge": {"0": {"guest": 0.2, "atom_that_it_replaces": 0.37, "nearest_neighbours": [{"element": "Sb", "count": 4, "mean_charge": -0.31, "in_the_perfect_crystal": -0.37}]}, "−1": {"guest": 0.24, "atom_that_it_replaces": 0.37, "nearest_neighbours": [{"element": "Sb", "count": 4, "mean_charge": -0.36, "in_the_perfect_crystal": -0.37}]}}}, "second_code": {"method": "Our DFT code repeated the stable states in r²SCAN+rVV10 as single points on VASP's structures and spins, with its own PAW files and its own energies of the elements. It then searched each for a lower electronic state, with the spin free and the atoms held. The structures, the band edges, any change in a larger supercell and any hydrogen-like estimate are taken from the first calculation, so those aren't checked.", "levels_above_valence_band": {"(0/−1)": {"VASP_eV": 0.1, "dft_eV": 0.1, "difference_as_percent_of_the_gap": -0.9}}, "formation_energy_from_the_elements_in_mid_gap": {"VASP_eV": 1.24, "dft_eV": 1.26, "difference_as_percent": 1.3}, "search_by_charge": {"0": "It found no state more than 0.05 eV lower.", "−1": "It found no state more than 0.05 eV lower."}}}, "HSE06": {"method": {"name": "HSE06 supercell at one k-point, with the atoms relaxed from where r²SCAN+rVV10 left them after a search in PBEsol, and corrected for its size, with r²SCAN+rVV10's changes of energy in a larger supercell of 128 atoms at four k-points", "program": "Our DFT code, after the semilocal runs in VASP 6.6.1, with our own scripts for the search, the relaxations and the size correction", "known_error": "As it's run here, against 45 measured levels of 3d metals on a site (19 in Si or Ge), this method was 0.18 eV off on average, or 16% of the gap (101% at worst), where guessing mid-gap is 24% off. Any that it didn't find in the gap (7) count as at its edge. That missed our pass mark, since it often mistook the change from one guest to another. As it's run here, 30 levels of 3d metals were 0.18 eV from measured ones on average, or 21% of their mean depth. Any that it didn't find in the gap (5) count as at its edge. The tests of the method as it's run here weren't blind: the calculation, and our rules for which values count, were refined after results on those cases had been seen, though nothing was fitted to them."}, "values": {"host_band_gap_eV": 0.88, "stable_charges": [0, -1], "transition_levels": [{"charges": "0/-1", "above_valence_band_eV": 0.06, "below_conduction_band_eV": 0.82, "doubt": "Its hole may be widely spread, which in so small a cell makes it too deep"}]}}, "DD-RSH-CAM": {"method": {"name": "DD-RSH-CAM supercell at one k-point, with the atoms relaxed from where r²SCAN+rVV10 left them after a search in PBEsol, and corrected for its size, with r²SCAN+rVV10's changes of energy in a larger supercell of 128 atoms at four k-points", "program": "Our DFT code, after the semilocal runs in VASP 6.6.1, with our own scripts for the search, the relaxations and the size correction", "known_error": "As it's run here, against 42 measured levels of 3d metals on a site (19 in Si or Ge), this method was 0.23 eV off on average, or 19% of the gap (89% at worst), where guessing mid-gap is 24% off. Any that it didn't find in the gap (7) count as at its edge. That missed our pass mark, since it often mistook the change from one guest to another. It gave no value for 3 more. As it's run here, 27 levels of 3d metals were 0.44 eV from measured ones on average, or 51% of their mean depth. We count that as a miss. Any that it didn't find in the gap (7) count as at its edge. It gave no value for 3 more, which may be the harder ones. The tests of the method as it's run here weren't blind: the calculation, and our rules for which values count, were refined after results on those cases had been seen, though nothing was fitted to them."}, "values": {"host_band_gap_eV": 1.01, "stable_charges": [0, -1], "further_charges_may_be_stable": true, "transition_levels": [{"charges": "0/-1", "above_valence_band_eV": null, "below_conduction_band_eV": null}]}}}, "agreement": "The functionals r²SCAN+rVV10, HSE06 and DD-RSH-CAM agree that this defect can turn negative (an acceptor level), and that it is stable at a charge of 0 and −1. A level counts here however deep it is, and needn't dope the crystal. Further charges may be stable in r²SCAN+rVV10 and DD-RSH-CAM. The one level that can be compared is (0/−1): r²SCAN+rVV10 and HSE06 put it 11% and 7% of the way up their gaps, and differ by 4% of the gap. Levels that aren't settled in DD-RSH-CAM are left out of this comparison, and may differ more. These results aren't independent: the hybrids start from r²SCAN+rVV10's structures and spins, or from each other's, and try no other charge, and r²SCAN+rVV10 takes HSE06's band edges.", "formation_energy_from_the_elements_in_mid_gap": {"about": "The guest comes from its element at 0 K, and any atom that it replaces returns to its own, so no compound limits their chemical potentials. The Fermi level is in the middle of HSE06's gap, and each method has its own lowest charge there. The elements have r²SCAN's structures and magnetic orders in each method, but for weak moments and moves worth under 0.05 eV, and any change that r²SCAN found in a larger supercell is added in each. Unless it's noted otherwise, the r²SCAN and rev-vdW-DF2 values are VASP's, shifted by our DFT code's difference from it on single points in r²SCAN. The HSE06 value comes from the same code and supercells as its levels, with no dispersion forces. The rev-vdW-DF2 value comes from single points in VASP on r²SCAN's structures and spins, at each charge within 0.5 eV of the lowest in r²SCAN. HSE06's and rev-vdW-DF2's formation energies haven't been checked against measurements. HSE06's value rests on elemental Co, and a hybrid is poorly suited to a magnetic metal.", "r²SCAN+rVV10": {"program": "VASP, shifted towards our DFT code", "charge": -1, "energy_eV": 1.26}, "HSE06": {"program": "our DFT code", "charge": -1, "energy_eV": 0.54, "by_charge_with_fermi_level_at_valence_band_top_eV": {"0": 0.92, "−1": 0.98}}, "rev-vdW-DF2": {"program": "VASP, shifted towards our DFT code", "charge": -1, "energy_eV": 1.38}, "agreement": {"on_the_sign": "they agree", "spread_eV": 0.84, "spread_as_percent_of_the_mean_size": 79}}, "explaining_quantities": {"about": "These are for the first supercell, and the charges that came out stable, except those whose energy is only an estimate. Each functional relaxes from the last one's structure, and stops once it's predicted to gain under 8 meV more (16 in r²SCAN, after its first step), so distances may be a few hundredths of an Å off its own minimum, or still the last one's. One k-point can split bonds that should be equal, by as much as 6% for a soft centre in a narrow gap, and so a splitting of that size doesn't show a real distortion. A guest's move off its site may be false too. Orbitals are Kohn–Sham ones at the supercell's one k-point, which misses the band edges, and count from that functional's own valence-band top with no correction for the cell's charge, so they aren't transition levels. The nearest atoms needn't all be bonded.", "host_band_edges_on_r²SCAN+rVV10's_structure_with_the_mean_potentials_aligned": {"r²SCAN+rVV10": {"valence_band_top_eV": 0.0, "conduction_band_bottom_eV": 0.5}, "HSE06": {"valence_band_top_eV": -0.2, "conduction_band_bottom_eV": 0.67}}, "host_static_permittivity_in_r²SCAN_principal_values": [16.3, 16.3, 16.3], "r²SCAN+rVV10": {"moments_and_shares": "within VASP's atomic spheres", "nearest_atoms_of_the_replaced_atom_Å": {"Sb": [2.64, 2.64, 2.64, 2.64]}, "by_charge": {"0": {"nearest_atoms_Å": {"Sb": [2.51, 2.52, 2.52, 2.52]}, "guest_off_its_site_Å": 0.09, "largest_move_of_a_host_atom_Å": 0.19, "the_cell's_moment_μB": 2, "moment_on_the_guest_μB": 1.95, "highest_filled_orbital": {"eV": -0.29, "percent_on_the_guest": 18}, "lowest_empty_orbital": {"eV": 0.15, "percent_on_the_guest": 10}}, "-1": {"nearest_atoms_Å": {"Sb": [2.53, 2.53, 2.53, 2.53]}, "guest_off_its_site_Å": 0.08, "largest_move_of_a_host_atom_Å": 0.17, "the_cell's_moment_μB": 3, "moment_on_the_guest_μB": 2.09, "highest_filled_orbital": {"eV": 0.06, "percent_on_the_guest": 9}, "lowest_empty_orbital": {"eV": 0.73, "percent_on_the_guest": 66}}}}, "HSE06": {"moments_and_shares": "Hirshfeld's and Voronoi's, in our DFT code", "nearest_atoms_of_the_replaced_atom_Å": {"Sb": [2.64, 2.64, 2.64, 2.64]}, "by_charge": {"0": {"nearest_atoms_Å": {"Sb": [2.57, 2.58, 2.58, 2.58]}, "guest_off_its_site_Å": 0.06, "largest_move_of_a_host_atom_Å": 0.11, "the_cell's_moment_μB": 2, "moment_on_the_guest_μB": 2.42, "highest_filled_orbital": {"eV": -0.26, "percent_on_the_guest": 5}, "lowest_empty_orbital": {"eV": 0.18, "percent_on_the_guest": 4}}, "-1": {"nearest_atoms_Å": {"Sb": [2.58, 2.58, 2.59, 2.59]}, "guest_off_its_site_Å": 0.07, "largest_move_of_a_host_atom_Å": 0.11, "the_cell's_moment_μB": 3, "moment_on_the_guest_μB": 2.49, "highest_filled_orbital": {"eV": -0.07, "percent_on_the_guest": 4}, "lowest_empty_orbital": {"eV": 1.46, "percent_on_the_guest": 35}}}}, "DD-RSH-CAM": {"moments_and_shares": "Hirshfeld's and Voronoi's, in our DFT code", "nearest_atoms_of_the_replaced_atom_Å": {"Sb": [2.64, 2.64, 2.64, 2.64]}, "by_charge": {"-1": {"is_settled": false, "nearest_atoms_Å": {"Sb": [2.63, 2.63, 2.64, 2.64]}, "guest_off_its_site_Å": 0.06, "largest_move_of_a_host_atom_Å": 0.05, "the_cell's_moment_μB": 3, "moment_on_the_guest_μB": 2.82, "highest_filled_orbital": {"eV": -0.06, "percent_on_the_guest": 3}, "lowest_empty_orbital": {"eV": 1.63, "percent_on_the_guest": 2}}}}}, "structure": {"host": {"relaxed_in": "r²SCAN+rVV10", "relaxed_by": "our DFT code", "cell": {"a": 6.105}, "sites": [["Ga", "4a", 0, 0, 0], ["Sb", "4c", 0.25, 0.25, 0.25]], "starting_structure": "a calculated one from the Materials Project"}, "defect_in_r²SCAN+rVV10": {"supercell_vectors_Å": [[9.157, 0.0, -9.157], [0.0, 9.157, -9.157], [9.157, 9.157, 0.0]], "the_16_nearest_atoms_from_the_guest_by_charge_Å": {"0": [["Sb", -1.42, 1.51, -1.42], ["Sb", 1.43, 1.51, 1.43], ["Sb", -1.47, -1.41, 1.49], ["Sb", 1.49, -1.41, -1.47], ["Ga", -3.04, -2.95, 0.02], ["Ga", 0.03, -2.95, -3.04], ["Ga", 3.06, -2.95, 0.0], ["Ga", -0.01, -2.95, 3.06], ["Ga", -3.02, 0.15, -3.02], ["Ga", 3.03, 0.14, 3.03], ["Ga", -3.03, 0.11, 3.05], ["Ga", 3.05, 0.11, -3.03], ["Ga", -3.02, 3.12, -0.02], ["Ga", -0.02, 3.13, -3.02], ["Ga", 3.03, 3.12, 0.04], ["Ga", 0.04, 3.12, 3.03]], "-1": [["Sb", -1.49, -1.39, 1.5], ["Sb", 1.5, -1.39, -1.49], ["Sb", -1.43, 1.53, -1.43], ["Sb", 1.43, 1.52, 1.43], ["Ga", 0.04, -2.95, -3.04], ["Ga", -3.04, -2.95, 0.04], ["Ga", -0.02, -2.95, 3.05], ["Ga", 3.06, -2.95, -0.02], ["Ga", -3.02, 0.14, -3.02], ["Ga", 3.03, 0.14, 3.02], ["Ga", -3.04, 0.08, 3.05], ["Ga", 3.06, 0.08, -3.04], ["Ga", -3.02, 3.11, -0.02], ["Ga", -0.02, 3.11, -3.02], ["Ga", 3.03, 3.1, 0.03], ["Ga", 0.03, 3.11, 3.03]]}}}, "notes": {"on all the methods": ["Charges from +2 to −4 were calculated, in a supercell of 54 atoms whose images lie 12.9 Å apart. There, at one mean-value k-point, away from Γ, VASP relaxed 61 defect structures with PBEsol, and then, with r²SCAN+rVV10, the best at each charge that the defect held. A relaxation stops, often at its first step in the second functional, once it is predicted to gain under 4 meV more in the first or 8 meV in the second (16 after its first step), and that gain is counted. One that runs out of steps may have up to 50 meV left. The size correction (after Kumagai and Oba) uses a static permittivity of 16.3. Across a direct gap of only 0.53 eV that permittivity may be too large, and so the correction too small. Of the structures in PBEsol, 24 began from random distortions, at charges of +1, 0, −1 and −2, and three of these came to no usable end. Where PBEsol left other forms near the best there, the lowest few were relaxed in r²SCAN+rVV10 too. That stage found no clearly lower state that is counted.", "An electron that might trap itself beside it wasn't sought.", "Only the nearest neighbours are listed, so longer bonds may be left out.", "Every value leaves out spin–orbit coupling, which in r²SCAN+rVV10 narrows the host's gap by 0.22 eV (42%).", "The host was relaxed with its symmetry kept. On a coarser k-mesh that both codes took, VASP's gap with the supercell's PAW files differs from our DFT code's in HSE06 by +0.007 eV (+0.8%), and in DD-RSH-CAM by +0.060 eV (+5.9%). The conduction-band bottom is set by our DFT code's gap, so depths below it from VASP's cells would change by as much against VASP's own.", "DD-RSH-CAM's share of exact exchange comes from the electronic permittivity in r²SCAN, and wasn't made self-consistent. Fitted to the screening in the random-phase approximation on r²SCAN's bands, its inverse range is 1.16 Å⁻¹.", "The search can still miss a lower structure. In 91 settled defects of a random sample, twelve further random starting structures at each charge that they held lowered the least energy at some Fermi level by over 0.1 eV in 11, in r²SCAN's first supercell. The median of those falls was 0.4 eV (17% of the gap), and the largest 1.9 eV. Counting unstable charges too, 27 of 424 states fell by over 0.1 eV. This record's values include no such further random structures.", "To scale any error here, 0.1 eV is 11% of this crystal's gap in HSE06. The tests and other runs of ours that the methods' notes cite mostly used earlier builds of the programs."], "on r²SCAN+rVV10": ["Aligned by the mean electrostatic potential, HSE06's valence-band top lies 0.20 eV below r²SCAN+rVV10's, and its conduction-band bottom 0.18 eV above r²SCAN+rVV10's, whose gap is 0.50 eV with the supercell's settings. Unless it is said below, a deep level stays put while those edges move, so its depth changes by that edge's shift.", "With r²SCAN+rVV10, VASP also relaxed the states that are stable or nearly so in a larger supercell, of 128 atoms whose images lie 17.3 Å apart, and corrected them likewise. That changed their energies by +0.08 eV at 0, +0.02 eV at −1 and +0.12 eV at −2. In that cell they and the perfect crystal were last relaxed with four k-points in place of one, which by itself changed their energies by up to 0.08 eV, except that a state with a trapped or a widely spread carrier kept one, and takes that change from a state without it. The results include those changes, while the structures are the first cell's. Any other charge takes the change of the nearest one that was repeated. Counting from the valence-band top, the first cell alone gave (0/−1) at 0.16 eV; (−1/−2) at 0.86 eV.", "At a charge of 0 the hole has a wide orbital made of the band's own states, so that hole's energy is counted from the valence-band top, and moves with it from r²SCAN to HSE06.", "At a charge of 0, with two unpaired electrons and 87% of the atoms' spin on one Co, it has 4 Sb at 2.52 Å, where Ga had 4 Sb at 2.64 Å. At a charge of −1, with three unpaired electrons and 84% of the atoms' spin on one Co, it has 4 Sb at 2.53 Å, where Ga had 4 Sb at 2.64 Å.", "Where Co has a partly filled d or f shell, its levels are less sure, since r²SCAN misplaces such a shell. At a charge of +2 a state with two unpaired electrons lay lowest in PBEsol, but had some of its charge in a band. So the one that was kept, with no unpaired electrons, may be an excited state, and that charge more stable than it seems.", "With the Fermi level at the valence-band top, the formation energy is 2.79 eV at a charge of +2, 1.97 eV at +1 and 6.18 eV at −4. By these runs those charges are never stable, and in a larger cell the defect may not keep them.", "The chemical potentials rest on energies at 0 K in r²SCAN+rVV10, by our DFT code, of the elements, the host and any competing phases, each relaxed within its symmetry and searched for lower magnetic states in small cells. Those phases were picked from lists of known and predicted crystals by earlier calculations and learned potentials' estimates, so one may have been missed. Unmeasured cells that seem to be only the host with a little of the guest weren't counted."], "on HSE06": ["Our DFT code then relaxed the perfect cell and nine of the defect's structures in HSE06, on the same lattice but without dispersion forces. The perfect cell's atoms hardly moved. The valence-band top is the perfect cell's highest level, moved by HSE06's step from its k-point to the true top, and the gap of 0.9 eV is HSE06's by our DFT code.", "A carrier is widely spread in the hybrid. In so small a cell such a hole's exchange with itself and the size correction tend to make its level too deep, and it may really be shallow.", "At each structure's end our DFT code searched for a lower electronic state, with the net spin free. The atoms were held in that search, so it can miss a state that is lower only once they have moved. At a charge of +2 it found a state 0.94 eV lower, with a net moment of 2.0 μB, which isn't counted, since a carrier is in a band or a wide orbital there, which gains too much by exchange with itself in so small a cell. At a charge of −4 it found a state 0.07 eV lower, with a net moment of 2.0 μB, which isn't counted, since a carrier is in a band or a wide orbital there, which gains too much by exchange with itself in so small a cell.", "With r²SCAN+rVV10, VASP also relaxed the states that are stable or nearly so in a larger supercell, of 128 atoms whose images lie 17.3 Å apart, and corrected them likewise. That changed their energies by +0.08 eV at 0, +0.02 eV at −1 and +0.12 eV at −2. In that cell they and the perfect crystal were last relaxed with four k-points in place of one, which by itself changed their energies by up to 0.08 eV, except that a state with a trapped or a widely spread carrier kept one, and takes that change from a state without it. HSE06 wasn't run in that cell, and its energies at those charges are given the same changes. Any other charge takes the change of the nearest one that was repeated.", "As the Fermi level rises through the gap, the defect's charge goes from 0 to −1. (0/−1) lies 0.06 eV above the valence-band top and 0.82 eV below the conduction-band bottom. No positive state was found to be stable in the gap.", "Counting from the valence-band top, the study from r²SCAN+rVV10's energies, in the same gap, has (0/−1) at 0.10 eV.", "At a charge of 0, with two unpaired electrons and 82% of the atoms' spin on one Co, it has 4 Sb at 2.58 Å, where Ga had 4 Sb at 2.64 Å. At a charge of −1, with three unpaired electrons and 83% of the atoms' spin on one Co, it has 4 Sb at 2.58 Å, where Ga had 4 Sb at 2.64 Å.", "In HSE06 some of the charge is in a band at a charge of +1, so that state is left out.", "The defect's own relaxation in HSE06 gained 0.03 eV at +2, 0.08 eV at 0, 0.06 eV at −1, 0.06 eV at −2, 0.03 eV at −3 and 0.00 eV at −4. At a charge of 0 a carrier has a wide orbital, which in so small a cell gains up to 0.09 eV too much by exchange with itself, so it may be bound that much less.", "Where Co has a partly filled d or f shell, its levels are less sure, since its starting structures and spins come from semilocal functionals, and a hybrid too can misplace such a shell."], "on DD-RSH-CAM": ["Our DFT code then relaxed the perfect cell and nine of the defect's structures in DD-RSH-CAM, on the same lattice but without dispersion forces. The perfect cell's atoms hardly moved. The valence-band top is the perfect cell's highest level, moved by DD-RSH-CAM's step from its k-point to the true top, and the gap of 1.0 eV is DD-RSH-CAM's by our DFT code. DD-RSH-CAM's share of exact exchange falls from 100% at short range to 7% at long range, which is the inverse of the crystal's electronic permittivity, and is half way between at 0.4 Å.", "At each structure's end our DFT code searched for a lower electronic state, with the net spin free. The atoms were held in that search, so it can miss a state that is lower only once they have moved. At a charge of +2 it found a state 3.08 eV lower, with a net moment of 2.0 μB, which isn't counted, since a carrier is in a band or a wide orbital there, which gains too much by exchange with itself in so small a cell. At a charge of 0 it found a state 2.98 eV lower, with a net moment of 2.0 μB, which isn't counted, since a carrier is in a band or a wide orbital there, which gains too much by exchange with itself in so small a cell.", "With r²SCAN+rVV10, VASP also relaxed the states that are stable or nearly so in a larger supercell, of 128 atoms whose images lie 17.3 Å apart, and corrected them likewise. That changed their energies by +0.08 eV at 0, +0.02 eV at −1 and +0.12 eV at −2. In that cell they and the perfect crystal were last relaxed with four k-points in place of one, which by itself changed their energies by up to 0.08 eV, except that a state with a trapped or a widely spread carrier kept one, and takes that change from a state without it. DD-RSH-CAM wasn't run in that cell, and its energies at those charges are given the same changes. Any other charge takes the change of the nearest one that was repeated.", "As the Fermi level rises through the gap, the defect's charge goes from 0 to −1. (0/−1) isn't settled: at a charge of 0, a further hole may well be held like the one before it, but this method can't show by how much. It isn't known whether the defect can turn positive.", "Counting from the valence-band top, the study from r²SCAN+rVV10's energies, in HSE06's gap of 0.9 eV, has (0/−1) at 0.10 eV. That puts (0/−1) 0.78 eV below HSE06's conduction-band bottom.", "At a charge of −1, with three unpaired electrons and 94% of the atoms' spin on one Co, it has 4 Sb at 2.64 Å, where Ga had 4 Sb at 2.64 Å.", "In DD-RSH-CAM some of the charge is in a band at a charge of +1, −3 and −4, so those are left out.", "The defect's own relaxation in DD-RSH-CAM gained 0.30 eV at +2, 0.35 eV at 0, 0.21 eV at −1 and 0.12 eV at −2.", "Where Co has a partly filled d or f shell, its levels are less sure, since its starting structures and spins come from semilocal functionals, and a hybrid too can misplace such a shell.", "These further numbers aren't settled. Another state at a charge of 0 isn't counted, since some of the charge is in a band. If it is counted, then by DD-RSH-CAM's own states, at +2, +1, 0, −1, −2, −3 and −4, (0/−1) lies 0.09 eV above the valence-band top. The energy of so spread a hole depends on the cell. At its one k-point, the perfect crystal's highest filled level lies 0.17 eV below the valence-band top, and the hole gains up to 0.11 eV by exchange with itself."]}, "run_times": ["HSE06 single point, with a search for lower states, in our DFT code (54 atoms): 16 s on one H200.", "HSE06 relaxation, with a search for lower states, in our DFT code (54 atoms): 11 s on one H200.", "HSE06 band edges of the host in our DFT code (2 atoms): 6 s on 16 vCPUs (AMD EPYC).", "HSE06 relaxation, with a search for lower states, in our DFT code, 9 runs (54 atoms): 860 to 11,676 s each on 8 vCPUs (AMD EPYC, Intel Xeon).", "DD-RSH-CAM single point, with a search for lower states, in our DFT code (54 atoms): 22 s on one H100.", "DD-RSH-CAM relaxation, with a search for lower states, in our DFT code (54 atoms): 16 s on one H200.", "DD-RSH-CAM band edges of the host in our DFT code (2 atoms): 7 s on 16 vCPUs (AMD EPYC).", "DD-RSH-CAM relaxation, with a search for lower states, in our DFT code, 9 runs (54 atoms): 2,431 to 10,484 s each on 8 vCPUs (AMD EPYC, Intel Xeon).", "HSE06 single point of a reference in our DFT code, 2 runs (2 to 4 atoms): 28 to 239 s each on 8 vCPUs (AMD EPYC).", "r²SCAN+rVV10 single point, with a search for lower states, in our DFT code, 3 runs (54 atoms): 72 to 440 s each on 8 vCPUs (AMD EPYC, Intel Xeon).", "r²SCAN+rVV10 single point of a reference in our DFT code, 2 runs (2 to 4 atoms): 5 to 22 s each on 8 vCPUs (AMD EPYC)."]}